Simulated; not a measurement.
{"formula": "Pd3Pb2Se2", "space_group": "R-3m", "property": "optical response and colour of a metal", "method": {"name": "r²SCAN", "program": "dft", "known_error": "In our tests on 21 metals, its reflectance near 633 nm missed the measured one by 4 percentage points in the median, but by 19 to 28 in copper, TiN and AuAl₂, and in an earlier test by 38 in VN."}, "notes": ["The spectrum is that of independent particles, without local fields or spin–orbit coupling. The free electrons' damping isn't calculated, but taken as 0.1 eV. The transitions between bands are smeared by 0.1 eV, and their lifetimes, which would smooth peaks and dips, are left out.", "A reflectance is a flat surface's at normal incidence, and the colour is that of its mirror reflection in daylight. They and ε are means over polarisations. The film is free-standing and has that mean ε, and the sunlight is AM1.5G. The sphere is far smaller than the wavelength, and a value for a range is a mean over photon energy. The dip is the lowest clear local minimum from 390 to 750 nm, and its place is only rough.", "The lowest plasmon is taken as the first energy at which ε₁ rises through zero with an ε₂ under 2, or under 5 if that zero is sharp. The strongest peak of energy loss can lie far higher. Over 8 eV ε₁ often grazes zero, so the plasmon can be many eV wide, and another zero could have counted. Its energy hasn't been tested against measurement.", "The remaining notes are on the crystal's structure and ground state.", "A real form can lie above another if it is made at high pressure or temperature. DFT can also misrank two forms, as r²SCAN puts rutile above anatase, and hcp Co above bcc."], "caution": "The crystal's structure or ground state is in some doubt; see the notes after the results.", "values": {"unscreened_plasma_energy_of_free_electrons_eV": 2.09, "polarisation_of_plasmon_and_onset": "none, as they are those of the mean ε", "lowest_plasmon_eV": 14.25, "interband_onset_eV": null, "reflectance_percent": {"450 nm": 48, "550 nm": 48, "633 nm": 47, "650 nm": 47}, "permittivity_at_633_nm": {"ε1": 6.7, "ε2": 17}, "dip_in_reflectance": {"wavelength_nm": 670, "reflectance_percent": 46}, "interband_ε2": {"0.5 eV": 43, "0.75 eV": 28, "1 eV": 24, "1.25 eV": 21, "1.5 eV": 21, "2 eV": 17, "3 eV": 16, "5 eV": 7.4}, "colour_CIELAB": {"L*": 75, "a*": 0, "b*": -1, "C*": 1}, "sunlight_absorbed_by_an_opaque_piece_percent": 50, "daylight_through_a_10_nm_film_percent": 26, "width_of_hyperbolic_range_eV": 0.0, "absorption_of_a_small_sphere_in_water_um2_per_um3": {"400 to 700 nm": 13, "700 to 1350 nm": 5.5}, "mean_interband_ε2_from_800_to_2500_nm": 26}, "structure": {"cell": {"a": 6.002, "c": 14.629}, "sites": [["Pd", "9d", 0.5, 0, 0.5], ["Pb", "3a", 0, 0, 0], ["Pb", "3b", 0, 0, 0.5], ["Se", "6c", 0, 0, 0.2863]], "relaxed_in": "r²SCAN", "starting_structure": "a calculated one from the Materials Project"}, "ground_state": {"method": "r²SCAN", "program": "dft", "energy_above_hull_meV_per_atom": 6, "magnetic_order": "none"}, "notes_on_the_results": {"notes": ["The free electrons' plasma energy is 2.09 eV (2.1 across c and 2.2 along c). The mean ε₁ first rises through zero at 0.59 eV, but with an ε₂ of 36 that is too damped to count as a plasmon. The lowest zero that is sharp, or has little loss, is the plasmon at 14.25 eV.", "The mean ε₂ of the transitions between bands is already over 1 at 0.3 eV, the lowest energy that is looked at, so no onset is given. A clear window, in which it stays under 1 just above the plasmon, is looked for only where the plasmon lies under 5 eV.", "At 633 nm, depending on the polarisation, it reflects 48% across c and 44% along c, a contrast of 4 points.", "The absorption of a small sphere of it in water has no strong, clear peak between 0.5 and 5 eV, but rises to 67 μm² per μm³ by 5 eV. The sphere's plasmon needs ε₁ near −3.5 and a small ε₂.", "From 4.11 eV to 4.78 eV, ε₁ is negative for one polarisation and positive for another, and that is the widest of several such stretches. But to count as hyperbolic it has to be larger in size than ε₂ in both, and no such range is 0.05 eV wide. Within that stretch it comes nearest at 4.38 eV, where ε is −1.3 + 6.6i across c and 1.8 + 8.8i along c.", "The remaining notes are on the crystal's structure and ground state.", "The crystal lies 6 meV per atom above another structure of this formula, one built by analogy with a form of Pd₃Pb₂Te₂, in space group Pmmn."]}, "run_times": {"this_property": ["r²SCAN single point with independent-particle optics (7 atoms, 432 k-points, 59 empty bands): 64 min on 4 vCPUs (AMD EPYC)."]}}